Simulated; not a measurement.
{"formula": "Pd2HfGa", "space_group": "Fm-3m", "property": "relaxed structure and ground state", "method": {"name": "PBE", "program": "dft", "in_general": "The crystal is relaxed with density functional theory in a plane-wave PAW code, using PBE, a GGA functional, with spin. DFT starts from a learned potential's guess (PET-MAD or PET-OMat) where that lies near the starting structure, and from the starting structure too where the guess goes far. A few collinear magnetic orders are tried wherever a moment survives, and the relaxation keeps the starting symmetry unless such an order lowers it. All this is at 0 K, for perfectly ordered crystals, without zero-point energy, spin–orbit coupling, a Hubbard U or long-range dispersion forces."}, "structure": {"cell": {"a": 6.432}, "sites": [["Pd", "8c", 0.25, 0.25, 0.25], ["Hf", "4a", 0, 0, 0], ["Ga", "4b", 0.5, 0.5, 0.5]], "relaxed_in": "PBE", "starting_structure": "a calculated one from the Alexandria database", "before_relaxation": {"space_group": "Fm-3m", "cell": {"a": 6.421}, "sites": [["Pd", "8c", 0.25, 0.25, 0.25], ["Hf", "4a", 0, 0, 0], ["Ga", "4b", 0.5, 0.5, 0.5]]}}, "values": {"volume_Å3_per_atom": 16.63, "density_g_per_cm3": 11.51, "formation_energy_eV_per_atom": -0.716, "band_gap_eV": 0.0, "magnetic_order": "none"}, "notes_on_the_results": {"notes": ["Relaxed Pd₂HfGa: space group Fm-3m, 4 atoms in the primitive cell, 16.63 Å³ per atom, 11.51 g/cm³", "Neighbours: Pd has 4 Ga at 2.78 Å, 4 Hf at 2.78 Å and 6 Pd at 3.22 Å. Hf has 8 Pd at 2.78 Å and 6 Ga at 3.22 Å. Ga has 8 Pd at 2.78 Å and 6 Hf at 3.22 Å.", "Formation energy: −0.716 eV per atom, from fcc Pd (space group Fm-3m), hcp Hf (space group P6_3/mmc) and α-Ga (space group Cmce).", "Magnetism: no moments. No lower state came from starting with parallel spins.", "Band gap (PBE): none, so it is a metal. The density of states at the Fermi level, averaged over about 0.1 eV, is 0.58 per eV per atom."]}, "run_times": {"this_calculation": ["The learned potential PET-MAD, first guess at the structure, which DFT may not use (4 atoms): 13 s on 4 vCPUs (Intel Xeon).", "PBE single point, 4 runs (4 atoms): from 3 s (8×8×8 k-mesh, light settings) to 5 s (8×8×8 k-mesh, spin-polarised, light settings) on 4 vCPUs (Intel Xeon), summing to 17 s.", "PBE relaxation, 2 runs (4 atoms): 7 s (8×8×8 k-mesh, 5 steps) and 8 s (15×15×15 k-mesh, 4 steps) on 4 vCPUs (Intel Xeon).", "PBE single point with band energies (4 atoms, 9×9×9 k-mesh, bands at 132 k-points): 6 s on 4 vCPUs (Intel Xeon).", "Together these used 3.4 vCPU-minutes."]}}